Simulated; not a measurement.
{"formula": "CaAl6", "space_group": "P4/nbm", "property": "relaxed structure and formation energy", "method": {"name": "r²SCAN", "program": "dft", "known_error": "On alloys and other crystals with few anions or none in our tests, it missed measured formation enthalpies by 0.05 eV per atom and volumes by 1.5% on average. Its competing phases and elements may have used any of our builds. Put on one zero, their energies agreed within 0.13 meV per atom in nine of ten, but about one magnetic run in fifty ended in another state."}, "notes": ["A learned potential took the relaxation's first steps, and DFT finished it. No distortion of lower symmetry was looked for, except any that an order of spins or orbitals brings, so the crystal may be unstable against one.", "The hull is built from a list of measured and predicted phases of these elements, in the same method. Most of those were relaxed by a learned potential and then loosely by DFT, which in a few left the potential's cell as it was.", "The states at the Fermi level are averaged over about 0.1 eV.", "A label such as Al1 counts that element's sites, in the structure's order.", "The formation energy is relative to fcc Ca and fcc Al.", "Our list of phases has no other structure of this formula, so none was compared."], "values": {"formation_energy_eV_per_atom": -0.079, "energy_above_hull_meV_per_atom": 77, "cohesive_energy_eV_per_atom": 3.45, "band_gap_eV": 0.0, "states_at_fermi_level_per_eV_per_atom": 0.29, "unenhanced_sommerfeld_coefficient_mJ_per_K2_per_mol_of_atoms": 0.69, "density_g_per_cm3": 2.41, "volume_Å3_per_atom": 19.9, "magnetic_order": "none", "dimensions_of_bonding": 3, "is_polar": false, "nearest_neighbours_Å": {"Al–Al": 2.6, "Ca–Al": 3.21}, "neighbours": {"Ca": "12 Al (4 at 3.21 and 8 at 3.22 Å)", "Al1": "5 Al (1 at 2.60 and 4 at 2.67 Å) and 4 Ca at 3.22 Å", "Al2": "10 Al at 2.60 to 3.10 Å and 1 Ca at 3.21 Å"}, "lowest_mixture_of_other_formulas": [{"formula": "Al", "share_of_atoms": 0.571}, {"formula": "CaAl2", "space_group": "Fd-3m", "share_of_atoms": 0.429, "formation_energy_eV_per_atom": -0.363, "structure_is_from": "the Materials Project"}], "energy_above_that_mixture_meV_per_atom": 77}, "structure": {"origin_choice": 2, "cell": {"a": 5.901, "c": 8}, "sites": [["Ca", "2c", 0.75, 0.25, 0], ["Al", "4g", 0.25, 0.25, 0.1625], ["Al", "8m", 0.0735, 0.9265, 0.3569]], "relaxed_in": "r²SCAN", "before_relaxation": {"source": "a calculated one from the Alexandria database", "space_group": "P4/nbm", "origin_choice": 2, "cell": {"a": 5.922, "c": 8.039}, "sites": [["Ca", "2c", 0.75, 0.25, 0], ["Al", "4g", 0.25, 0.25, 0.1617], ["Al", "8m", 0.0742, 0.9258, 0.3573]]}}, "notes_on_the_results": {"notes": ["No moments survive from a start with parallel spins.", "Its electrons could fill whole bands, but these overlap the next by at least 1.17 eV."]}, "run_times": {"relaxation_and_ground_state": ["The learned potential PET-MAD, first guess at the structure, which DFT may not use (14 atoms): 13 s on 4 vCPUs (AMD EPYC).", "r²SCAN single point, 4 runs (14 atoms): from 6 s (108 k-points, light settings) to 13 s (36 k-points, spin-polarised) on 4 vCPUs, summing to 39 s.", "r²SCAN relaxation (14 atoms, 150 k-points, 5 steps): 7 s on 16 vCPUs (AMD EPYC).", "r²SCAN single point with band energies (14 atoms, 150 k-points, bands at 97 k-points): 7 s on 16 vCPUs (AMD EPYC).", "Together these used 7.2 vCPU-minutes."]}}